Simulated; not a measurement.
{"formula": "Ti2V3Ru", "space_group": "R-3m", "property": "relaxed structure and formation energy", "method": {"name": "r²SCAN", "program": "dft", "known_error": "On alloys and other crystals with few anions or none in our tests, it missed measured formation enthalpies by 0.05 eV per atom and volumes by 1.5% on average. Its competing phases and elements may have used any of our builds. Put on one zero, their energies agreed within 0.13 meV per atom in nine of ten, but about one magnetic run in fifty ended in another state."}, "notes": ["A learned potential took the relaxation's first steps, and DFT finished it. No distortion of lower symmetry was looked for, except any that an order of spins or orbitals brings, so the crystal may be unstable against one.", "The hull is built from a list of measured and predicted phases of these elements, in the same method. Most of those were relaxed by a learned potential and then loosely by DFT, which in a few left the potential's cell as it was.", "In our tests the cohesive energies of 22 transition metals missed by 0.4 eV per atom on average, and a compound carries its elements' errors in proportion.", "The states at the Fermi level are averaged over about 0.1 eV.", "The formation energy is relative to ω-Ti (lower in r²SCAN than its usual form), bcc V and hcp Ru."], "caution": "Some of these results are doubtful; see the notes after them.", "values": {"formation_energy_eV_per_atom": -0.265, "energy_above_hull_meV_per_atom": 32, "cohesive_energy_eV_per_atom": 5.21, "band_gap_eV": 0.0, "states_at_fermi_level_per_eV_per_atom": 0.61, "unenhanced_sommerfeld_coefficient_mJ_per_K2_per_mol_of_atoms": 1.44, "density_g_per_cm3": 6.56, "volume_Å3_per_atom": 14.76, "magnetic_order": "none", "dimensions_of_bonding": 3, "is_polar": false, "nearest_neighbours_Å": {"V–Ru": 2.49, "Ti–V": 2.91}, "neighbours": {"Ti": "9 V (3 at 2.91 and 6 at 2.94 Å), 3 Ru at 2.95 Å and 4 Ti (1 at 3.02 and 3 at 3.08 Å)", "V": "2 Ru at 2.49 Å, 4 V at 2.52 Å and 6 Ti (2 at 2.91 and 4 at 2.94 Å) [icosahedron]", "Ru": "6 V at 2.49 Å and 6 Ti at 2.95 Å [icosahedron]"}, "lowest_mixture_of_other_formulas": [{"formula": "Ti2V2Ru", "space_group": "I4/mmm", "share_of_atoms": 0.833, "formation_energy_eV_per_atom": -0.356, "structure_is_from": "Alexandria"}, {"formula": "V", "share_of_atoms": 0.167}], "energy_above_that_mixture_meV_per_atom": 32}, "structure": {"cell": {"a": 5.034, "c": 12.107}, "sites": [["Ti", "6c", 0, 0, 0.3752], ["V", "9d", 0.5, 0, 0.5], ["Ru", "3a", 0, 0, 0]], "relaxed_in": "r²SCAN", "before_relaxation": {"source": "a guess, made by putting other elements into a known structure and scaling its cell", "space_group": "R-3m", "cell": {"a": 5.086, "c": 11.696}, "sites": [["Ti", "6c", 0, 0, 0.3741], ["V", "9d", 0.5, 0, 0.5], ["Ru", "3a", 0, 0, 0]]}}, "notes_on_the_results": {"notes": ["Another structure of this formula, one built by analogy with a form of Hf₂V₃Ru, in space group P6_3/mmc, lies 1 meV per atom above the crystal, which counts as a tie, and has nearly the same volume.", "No lower state came from starting with parallel or opposed spins."]}, "run_times": {"relaxation_and_ground_state": ["The learned potential PET-OMat, first guess at the structure, which DFT may not use (6 atoms): 7 s on 4 vCPUs (AMD EPYC).", "r²SCAN single point, 11 runs: from 4 s (6 atoms, 7×7×7 k-mesh, light settings) to 20 s (6 atoms, 7×7×7 k-mesh, spin-polarised, light settings) on 4 vCPUs, summing to 1.8 min.", "r²SCAN single point, 3 runs (12 atoms, spin-polarised, light settings): from 23 s (216 k-points) to 35 s (256 k-points) on 16 vCPUs (Intel Xeon), summing to 84 s.", "r²SCAN relaxation (6 atoms, 432 k-points, 6 steps): 10 s on 4 vCPUs (AMD EPYC).", "r²SCAN single point with band energies (6 atoms, 8×8×8 k-mesh, bands at 247 k-points): 22 s on 4 vCPUs (Intel Xeon).", "Together these used 32 vCPU-minutes."]}}